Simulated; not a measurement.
{"material": "monolayer Bi₂Te₃ on Y(0001)", "family": "contacts to monolayer semiconductors", "design": {"channel": "Bi2Te3", "contact": "Y", "face": null}, "system": "monolayer Bi₂Te₃ on Y(0001)", "channel": "Bi₂Te₃", "contact": "Y", "contact_structure": "hcp", "contact_face": "(0001)", "method": "One unstrained sheet on a slab of the contact, relaxed in r²SCAN+rVV10 by our DFT code, with 0.1 eV of Gaussian smearing, from a structure that the learned potential PET-MAD had chosen and relaxed. The Fermi level and the electrostatic potential are from r²SCAN+rVV10 single points in our DFT code. The work of separation is from r²SCAN+rVV10 single points on the whole and its two parts, in our DFT code. The free sheet's HSE06 band edges, from our DFT code, with spin–orbit shifts from HSE06 runs with and without the coupling in our DFT code, are placed by the electrostatic potential at the sheet's innermost atoms. The values are the cells' weighted mean. The check against measurements used spin–orbit shifts from r²SCAN+rVV10 in VASP, and wasn't repeated with the shifts that are used here.", "check_against_measurements": {"summary": "Against published spectra of 18 monolayers on clean conductors (such as those of Bruix et al.), hole barriers were 0.20 eV off (root mean square, and 0.64 at worst), and the change from one channel to another 0.13 eV off, while three monolayer transistors' electron barriers (Xing et al. and Liu et al.) were 0.16 to 0.63 eV under the calculated ones. The change from one contact to another is much less sure: in those spectra it was 0.23 eV off, no better than predicting no change (0.20), and in devices, mostly of thicker flakes that were calculated as one sheet, it was 0.34 eV off against 0.42, a gain that rests on one laboratory's series, with only 5 of 14 large calculated changes measured at half their size or more. One more measured contact gave no result, as its relaxation didn't settle. A later comparison, with one spectrum each of MoSSe, WSSe, PtTe₂, phosphorene, arsenene and PbI₂ (such as that of Sakano et al.), was worse: their hole barriers were 0.38 eV off (0.73 for phosphorene), and a change of channel 0.41 eV, against 0.73 for predicting none. Beyond those, only the dichalcogenides of Mo and W, PtSe₂, InSe and GaSe were compared. The other properties, the metallic compounds and most of the other contacts weren't.", "properties": {"electron barrier": {"bar": "missed, with an error of 0.23 eV in a change of contact in spectra, against 0.20 for predicting no change, though it met the bar in devices and, over all the spectra, for a change of channel", "least_change_taken_as_resolved": "0.45 eV"}, "hole barrier": {"bar": "missed, with an error of 0.23 eV in a change of contact in spectra, against 0.20 for predicting no change, though it met the bar in devices and, over all the spectra, for a change of channel", "least_change_taken_as_resolved": "0.45 eV"}}, "failed": {"a barrier's change between two contacts, against spectra": "an error in a change of 0.23 eV, against a bar of 0.40 and 0.20 for predicting no change, though it beat that against devices"}}, "limits": "This is an ideal, clean and static contact to an undoped sheet, unlike a metal that is evaporated straight onto one. The free sheet's edges are moved rigidly, which leaves out the contact's screening of the gap and the mixing of their states. Barriers read from transistors can be far lower. Only pure Fe, Co and Ni have spin, and no charge density wave is looked for, though a contact's free top layer can relax into one. The sheet can shift one thin slab's work function by up to about 0.3 eV.", "caution": "Some of these results are doubtful; see the notes after them.", "definitions": "The electron barrier is the sheet's conduction edge less the Fermi level, and the hole barrier the Fermi level less its valence edge. The spacing is between the two facing planes of atoms. The work of separation parts the two without letting either relax.", "free_sheet": {"structure": "quintuple layer", "lattice_A": [4.372, 4.372], "ionisation_energy_eV": 5.577, "electron_affinity_eV": 5.139}, "values": {"electron_barrier_eV": -0.739, "hole_barrier_eV": 1.177, "work_function_of_slab_underside_eV": 3.369, "vacuum_level_change_on_adding_sheet_eV": 1.141, "rigid_work_of_separation_J_per_m2": 3.782, "spacing_between_outer_planes_A": 2.17}, "cells": [{"contact_thickness": "4 planes", "contact_strains": [-0.0084, -0.0084], "area_A2": 148.99, "weight": 0.5, "values": {"electron_barrier_eV": -0.704, "hole_barrier_eV": 1.141, "work_function_of_slab_underside_eV": 3.37, "vacuum_level_change_on_adding_sheet_eV": 1.179, "rigid_work_of_separation_J_per_m2": 3.786, "spacing_between_outer_planes_A": 2.16}, "largest_force_eV_per_A": 0.015, "structure_from_learned_potential": {"cell_A": [[13.116, 0.0, 0.0], [-6.558, 11.359, 0.0], [0.0, 0.0, 33.276]], "symbols": ["Bi", "Bi", "Te", "Te", "Te", "Bi", "Bi", "Te", "Te", "Te", "Bi", "Bi", "Te", "Te", "Te", "Bi", "Bi", "Te", "Te", "Te", "Bi", "Bi", "Te", "Te", "Te", "Bi", "Bi", "Te", "Te", "Te", "Bi", "Bi", "Te", "Te", "Te", "Bi", "Bi", "Te", "Te", "Te", "Bi", "Bi", "Te", "Te", "Te", "Y", "Y", "Y", "Y", "Y", "Y", "Y", "Y", "Y", "Y", "Y", "Y", "Y", "Y", "Y", "Y", "Y", "Y", "Y", "Y", "Y", "Y", "Y", "Y", "Y", "Y", "Y", "Y", "Y", "Y", "Y", "Y", "Y", "Y", "Y", "Y", "Y", "Y", "Y", "Y", "Y", "Y", "Y", "Y", "Y", "Y", "Y", "Y", "Y", "Y", "Y", "Y"], "positions_A": [[5.409, 4.458, 24.297], [5.493, 7.398, 20.526], [7.503, 5.787, 22.426], [5.935, 4.026, 17.83], [5.472, 6.881, 26.195], [3.292, 8.179, 24.453], [2.579, 11.456, 19.997], [5.373, 9.58, 22.491], [3.455, 8.252, 17.888], [3.254, 10.777, 26.158], [1.151, 12.211, 24.5], [1.303, 14.196, 20.328], [3.571, 13.476, 22.295], [0.68, 11.392, 17.584], [1.118, 14.68, 26.181], [9.806, 4.598, 24.509], [9.588, 7.477, 20.377], [12.126, 5.746, 22.227], [9.886, 4.453, 17.809], [9.884, 7.086, 26.193], [7.563, 8.204, 24.425], [7.458, 9.561, 19.862], [9.922, 9.478, 22.555], [7.433, 8.24, 17.186], [7.699, 10.804, 26.276], [5.498, 12.11, 24.706], [5.579, 14.722, 20.125], [7.671, 13.306, 21.808], [4.913, 12.262, 17.869], [5.369, 14.63, 26.232], [14.223, 4.417, 24.336], [13.908, 7.503, 20.486], [16.315, 5.631, 22.4], [14.248, 4.876, 18.19], [14.242, 6.804, 26.178], [12.096, 8.237, 24.435], [11.717, 9.528, 19.875], [14.372, 9.669, 22.481], [11.879, 8.075, 17.215], [12.097, 10.839, 26.111], [9.813, 12.12, 24.633], [9.832, 14.658, 20.326], [12.048, 13.313, 22.053], [8.837, 12.422, 17.759], [9.785, 14.572, 26.235], [0.22, -0.285, 15.784], [3.709, 0.932, 15.266], [1.004, 3.214, 15.665], [-1.596, 5.78, 15.472], [-3.581, 8.802, 15.282], [7.081, 2.08, 15.494], [4.313, 4.446, 15.411], [1.672, 6.975, 15.828], [-0.246, 9.868, 15.152], [10.587, 2.545, 15.456], [7.902, 5.46, 15.806], [5.162, 7.855, 15.356], [3.082, 10.564, 15.81], [-0.504, 2.039, 12.615], [3.027, 2.913, 12.615], [0.504, 5.534, 12.615], [-2.018, 8.155, 12.615], [-4.54, 10.776, 12.615], [6.558, 3.786, 12.615], [4.036, 6.408, 12.615], [1.513, 9.029, 12.615], [5.549, 0.291, 12.615], [10.089, 4.66, 12.615], [7.567, 7.281, 12.615], [5.045, 9.903, 12.615], [9.08, 1.165, 12.615], [0.0, 0.0, 9.747], [3.531, 0.874, 9.747], [1.009, 3.495, 9.747], [-1.513, 6.116, 9.747], [-4.036, 8.738, 9.747], [7.063, 1.748, 9.747], [4.54, 4.369, 9.747], [2.018, 6.99, 9.747], [-0.504, 9.611, 9.747], [10.594, 2.621, 9.747], [8.072, 5.243, 9.747], [5.549, 7.864, 9.747], [3.027, 10.485, 9.747], [-0.504, 2.039, 7.0], [3.027, 2.913, 7.0], [0.504, 5.534, 7.0], [-2.018, 8.155, 7.0], [-4.54, 10.776, 7.0], [6.558, 3.786, 7.0], [4.036, 6.408, 7.0], [1.513, 9.029, 7.0], [5.549, 0.291, 7.0], [10.089, 4.66, 7.0], [7.567, 7.281, 7.0], [5.045, 9.903, 7.0], [9.08, 1.165, 7.0]]}, "structure_after_dft": {"cell_A": [[13.116, 0.0, 0.0], [-6.558, 11.359, 0.0], [0.0, 0.0, 33.276]], "symbols": ["Bi", "Bi", "Te", "Te", "Te", "Bi", "Bi", "Te", "Te", "Te", "Bi", "Bi", "Te", "Te", "Te", "Bi", "Bi", "Te", "Te", "Te", "Bi", "Bi", "Te", "Te", "Te", "Bi", "Bi", "Te", "Te", "Te", "Bi", "Bi", "Te", "Te", "Te", "Bi", "Bi", "Te", "Te", "Te", "Bi", "Bi", "Te", "Te", "Te", "Y", "Y", "Y", "Y", "Y", "Y", "Y", "Y", "Y", "Y", "Y", "Y", "Y", "Y", "Y", "Y", "Y", "Y", "Y", "Y", "Y", "Y", "Y", "Y", "Y", "Y", "Y", "Y", "Y", "Y", "Y", "Y", "Y", "Y", "Y", "Y", "Y", "Y", "Y", "Y", "Y", "Y", "Y", "Y", "Y", "Y", "Y", "Y", "Y", "Y", "Y", "Y"], "positions_A": [[5.139, 4.781, 24.242], [5.273, 7.925, 20.167], [7.324, 5.984, 22.49], [6.025, 3.942, 17.753], [5.2, 7.136, 26.234], [2.93, 8.464, 24.614], [2.63, 11.542, 19.785], [5.146, 9.772, 22.562], [3.382, 8.396, 17.786], [2.958, 10.998, 26.305], [0.798, 12.367, 24.635], [1.858, 14.448, 20.374], [3.043, 13.421, 22.836], [0.547, 11.391, 17.671], [0.724, 14.906, 26.209], [9.418, 4.762, 24.52], [8.805, 8.229, 20.23], [11.478, 6.094, 21.91], [10.046, 4.676, 17.593], [9.599, 7.245, 26.304], [7.315, 8.366, 24.528], [6.786, 10.529, 20.093], [9.628, 9.836, 22.708], [7.411, 8.149, 17.42], [7.494, 11.006, 26.329], [5.302, 12.268, 24.848], [4.886, 15.074, 20.093], [7.296, 13.559, 22.32], [4.806, 12.39, 17.729], [5.184, 14.888, 26.239], [13.88, 4.746, 24.366], [13.127, 8.053, 20.404], [16.04, 6.008, 22.284], [14.135, 5.182, 17.708], [13.965, 7.155, 26.295], [11.75, 8.592, 24.614], [11.044, 10.271, 20.088], [14.057, 9.825, 22.562], [11.362, 8.356, 17.432], [11.616, 11.008, 26.311], [9.528, 12.424, 24.526], [9.509, 14.782, 20.851], [11.742, 13.541, 22.299], [8.663, 12.497, 17.82], [9.413, 14.969, 26.139], [0.186, -0.282, 15.755], [3.698, 0.826, 15.38], [0.988, 3.164, 15.588], [-1.339, 6.045, 15.55], [-3.812, 8.721, 15.233], [7.038, 2.028, 15.459], [4.255, 4.425, 15.478], [1.959, 7.004, 15.499], [-0.329, 9.709, 15.275], [10.57, 2.699, 15.358], [7.864, 5.427, 15.717], [5.292, 7.896, 15.366], [3.022, 10.684, 15.805], [-0.504, 2.039, 12.594], [3.027, 2.913, 12.594], [0.504, 5.534, 12.594], [-2.018, 8.155, 12.594], [-4.54, 10.776, 12.594], [6.558, 3.786, 12.594], [4.036, 6.408, 12.594], [1.513, 9.029, 12.594], [5.549, 0.291, 12.594], [10.089, 4.66, 12.594], [7.567, 7.281, 12.594], [5.045, 9.903, 12.594], [9.08, 1.165, 12.594], [0.0, 0.0, 9.731], [3.531, 0.874, 9.731], [1.009, 3.495, 9.731], [-1.513, 6.116, 9.731], [-4.036, 8.738, 9.731], [7.063, 1.748, 9.731], [4.54, 4.369, 9.731], [2.018, 6.99, 9.731], [-0.504, 9.611, 9.731], [10.594, 2.621, 9.731], [8.072, 5.243, 9.731], [5.549, 7.864, 9.731], [3.027, 10.485, 9.731], [-0.504, 2.039, 6.917], [3.027, 2.913, 6.917], [0.504, 5.534, 6.917], [-2.018, 8.155, 6.917], [-4.54, 10.776, 6.917], [6.558, 3.786, 6.917], [4.036, 6.408, 6.917], [1.513, 9.029, 6.917], [5.549, 0.291, 6.917], [10.089, 4.66, 6.917], [7.567, 7.281, 6.917], [5.045, 9.903, 6.917], [9.08, 1.165, 6.917]]}}, {"contact_thickness": "5 planes", "contact_strains": [-0.0084, -0.0084], "area_A2": 148.99, "weight": 0.5, "values": {"electron_barrier_eV": -0.775, "hole_barrier_eV": 1.212, "work_function_of_slab_underside_eV": 3.368, "vacuum_level_change_on_adding_sheet_eV": 1.104, "rigid_work_of_separation_J_per_m2": 3.778, "spacing_between_outer_planes_A": 2.179}, "largest_force_eV_per_A": 0.03, "structure_from_learned_potential": {"cell_A": [[13.116, 0.0, 0.0], [-6.558, 11.359, 0.0], [0.0, 0.0, 36.193]], "symbols": ["Bi", "Bi", "Te", "Te", "Te", "Bi", "Bi", "Te", "Te", "Te", "Bi", "Bi", "Te", "Te", "Te", "Bi", "Bi", "Te", "Te", "Te", "Bi", "Bi", "Te", "Te", "Te", "Bi", "Bi", "Te", "Te", "Te", "Bi", "Bi", "Te", "Te", "Te", "Bi", "Bi", "Te", "Te", "Te", "Bi", "Bi", "Te", "Te", "Te", "Y", "Y", "Y", "Y", "Y", "Y", "Y", "Y", "Y", "Y", "Y", "Y", "Y", "Y", "Y", "Y", "Y", "Y", "Y", "Y", "Y", "Y", "Y", "Y", "Y", "Y", "Y", "Y", "Y", "Y", "Y", "Y", "Y", "Y", "Y", "Y", "Y", "Y", "Y", "Y", "Y", "Y", "Y", "Y", "Y", "Y", "Y", "Y", "Y", "Y", "Y", "Y", "Y", "Y", "Y", "Y", "Y", "Y", "Y", "Y", "Y", "Y", "Y", "Y", "Y"], "positions_A": [[5.399, 4.448, 27.232], [5.606, 7.437, 23.47], [7.498, 5.796, 25.341], [5.934, 4.009, 20.707], [5.333, 6.852, 29.102], [3.227, 8.179, 27.329], [2.56, 11.465, 22.883], [5.256, 9.592, 25.407], [3.428, 8.241, 20.759], [3.238, 10.773, 29.046], [1.156, 12.191, 27.376], [1.278, 14.206, 23.216], [3.55, 13.462, 25.192], [0.679, 11.397, 20.441], [1.142, 14.656, 29.082], [9.813, 4.596, 27.409], [9.724, 7.427, 23.299], [12.191, 5.725, 25.112], [9.877, 4.459, 20.695], [9.809, 7.092, 29.078], [7.495, 8.218, 27.328], [7.638, 9.546, 22.765], [9.714, 9.477, 25.458], [7.411, 8.255, 20.093], [7.683, 10.808, 29.193], [5.494, 12.114, 27.609], [5.565, 14.71, 23.041], [7.656, 13.293, 24.7], [4.892, 12.238, 20.786], [5.377, 14.634, 29.131], [14.223, 4.405, 27.231], [14.091, 7.39, 23.299], [16.354, 5.617, 25.318], [14.187, 4.904, 21.051], [14.124, 6.809, 29.039], [12.014, 8.241, 27.298], [11.911, 9.412, 22.741], [14.258, 9.661, 25.317], [11.791, 8.112, 20.077], [12.09, 10.82, 28.991], [9.8, 12.118, 27.554], [9.827, 14.649, 23.233], [12.022, 13.297, 24.916], [8.821, 12.478, 20.63], [9.788, 14.566, 29.16], [0.202, -0.264, 18.68], [3.709, 0.925, 18.149], [1.011, 3.233, 18.518], [-1.602, 5.779, 18.364], [-3.637, 8.796, 18.14], [7.081, 2.083, 18.356], [4.323, 4.444, 18.284], [1.668, 6.976, 18.668], [-0.258, 9.862, 18.018], [10.59, 2.537, 18.358], [7.889, 5.47, 18.694], [5.17, 7.861, 18.234], [3.072, 10.553, 18.686], [-0.504, 2.039, 15.494], [3.027, 2.913, 15.494], [0.504, 5.534, 15.494], [-2.018, 8.155, 15.494], [-4.54, 10.776, 15.494], [6.558, 3.786, 15.494], [4.036, 6.408, 15.494], [1.513, 9.029, 15.494], [5.549, 0.291, 15.494], [10.089, 4.66, 15.494], [7.567, 7.281, 15.494], [5.045, 9.903, 15.494], [9.08, 1.165, 15.494], [0.0, 0.0, 12.628], [3.531, 0.874, 12.628], [1.009, 3.495, 12.628], [-1.513, 6.116, 12.628], [-4.036, 8.738, 12.628], [7.063, 1.748, 12.628], [4.54, 4.369, 12.628], [2.018, 6.99, 12.628], [-0.504, 9.611, 12.628], [10.594, 2.621, 12.628], [8.072, 5.243, 12.628], [5.549, 7.864, 12.628], [3.027, 10.485, 12.628], [-0.504, 2.039, 9.75], [3.027, 2.913, 9.75], [0.504, 5.534, 9.75], [-2.018, 8.155, 9.75], [-4.54, 10.776, 9.75], [6.558, 3.786, 9.75], [4.036, 6.408, 9.75], [1.513, 9.029, 9.75], [5.549, 0.291, 9.75], [10.089, 4.66, 9.75], [7.567, 7.281, 9.75], [5.045, 9.903, 9.75], [9.08, 1.165, 9.75], [0.0, 0.0, 7.0], [3.531, 0.874, 7.0], [1.009, 3.495, 7.0], [-1.513, 6.116, 7.0], [-4.036, 8.738, 7.0], [7.063, 1.748, 7.0], [4.54, 4.369, 7.0], [2.018, 6.99, 7.0], [-0.504, 9.611, 7.0], [10.594, 2.621, 7.0], [8.072, 5.243, 7.0], [5.549, 7.864, 7.0], [3.027, 10.485, 7.0]]}, "structure_after_dft": {"cell_A": [[13.116, 0.0, 0.0], [-6.558, 11.359, 0.0], [0.0, 0.0, 36.193]], "symbols": ["Bi", "Bi", "Te", "Te", "Te", "Bi", "Bi", "Te", "Te", "Te", "Bi", "Bi", "Te", "Te", "Te", "Bi", "Bi", "Te", "Te", "Te", "Bi", "Bi", "Te", "Te", "Te", "Bi", "Bi", "Te", "Te", "Te", "Bi", "Bi", "Te", "Te", "Te", "Bi", "Bi", "Te", "Te", "Te", "Bi", "Bi", "Te", "Te", "Te", "Y", "Y", "Y", "Y", "Y", "Y", "Y", "Y", "Y", "Y", "Y", "Y", "Y", "Y", "Y", "Y", "Y", "Y", "Y", "Y", "Y", "Y", "Y", "Y", "Y", "Y", "Y", "Y", "Y", "Y", "Y", "Y", "Y", "Y", "Y", "Y", "Y", "Y", "Y", "Y", "Y", "Y", "Y", "Y", "Y", "Y", "Y", "Y", "Y", "Y", "Y", "Y", "Y", "Y", "Y", "Y", "Y", "Y", "Y", "Y", "Y", "Y", "Y", "Y", "Y"], "positions_A": [[6.114, 3.963, 27.16], [6.597, 7.105, 23.558], [8.278, 5.382, 25.3], [5.953, 3.841, 20.682], [5.95, 6.316, 29.154], [3.906, 7.742, 27.486], [2.726, 10.994, 22.475], [5.806, 9.092, 25.478], [3.46, 8.13, 20.587], [3.938, 10.307, 29.061], [1.843, 11.703, 27.09], [1.845, 13.816, 23.322], [4.021, 12.963, 25.148], [0.541, 11.368, 20.372], [1.85, 14.126, 28.924], [10.558, 4.047, 27.324], [10.63, 6.955, 23.242], [12.972, 5.228, 24.989], [9.906, 4.461, 20.704], [10.389, 6.527, 29.123], [8.163, 7.71, 27.422], [8.658, 9.233, 22.93], [10.293, 8.928, 25.545], [7.319, 8.276, 20.307], [8.333, 10.375, 29.13], [6.149, 11.599, 27.554], [7.071, 14.414, 22.969], [8.356, 12.638, 25.112], [4.802, 12.156, 20.648], [6.125, 14.157, 29.044], [14.938, 3.964, 27.192], [14.835, 6.963, 23.027], [17.086, 5.199, 25.222], [13.871, 5.21, 20.566], [14.715, 6.317, 29.107], [12.698, 7.731, 27.414], [12.768, 9.147, 22.958], [14.826, 9.004, 25.363], [11.318, 8.409, 20.267], [12.79, 10.296, 28.967], [10.54, 11.565, 27.451], [10.108, 14.285, 23.363], [12.784, 12.761, 25.121], [8.575, 12.561, 20.644], [10.551, 14.076, 29.027], [0.13, -0.224, 18.497], [3.736, 0.848, 18.29], [1.031, 3.224, 18.351], [-1.518, 5.991, 18.521], [-3.895, 8.736, 18.101], [7.073, 2.044, 18.254], [4.349, 4.419, 18.29], [1.916, 6.95, 18.286], [-0.375, 9.661, 18.049], [10.586, 2.627, 18.345], [7.879, 5.437, 18.752], [5.334, 7.886, 18.165], [2.984, 10.558, 18.666], [-0.504, 2.039, 15.461], [3.027, 2.913, 15.461], [0.504, 5.534, 15.461], [-2.018, 8.155, 15.461], [-4.54, 10.776, 15.461], [6.558, 3.786, 15.461], [4.036, 6.408, 15.461], [1.513, 9.029, 15.461], [5.549, 0.291, 15.461], [10.089, 4.66, 15.461], [7.567, 7.281, 15.461], [5.045, 9.903, 15.461], [9.08, 1.165, 15.461], [0.0, 0.0, 12.617], [3.531, 0.874, 12.617], [1.009, 3.495, 12.617], [-1.513, 6.116, 12.617], [-4.036, 8.738, 12.617], [7.063, 1.748, 12.617], [4.54, 4.369, 12.617], [2.018, 6.99, 12.617], [-0.504, 9.611, 12.617], [10.594, 2.621, 12.617], [8.072, 5.243, 12.617], [5.549, 7.864, 12.617], [3.027, 10.485, 12.617], [-0.504, 2.039, 9.743], [3.027, 2.913, 9.743], [0.504, 5.534, 9.743], [-2.018, 8.155, 9.743], [-4.54, 10.776, 9.743], [6.558, 3.786, 9.743], [4.036, 6.408, 9.743], [1.513, 9.029, 9.743], [5.549, 0.291, 9.743], [10.089, 4.66, 9.743], [7.567, 7.281, 9.743], [5.045, 9.903, 9.743], [9.08, 1.165, 9.743], [0.0, 0.0, 6.939], [3.531, 0.874, 6.939], [1.009, 3.495, 6.939], [-1.513, 6.116, 6.939], [-4.036, 8.738, 6.939], [7.063, 1.748, 6.939], [4.54, 4.369, 6.939], [2.018, 6.99, 6.939], [-0.504, 9.611, 6.939], [10.594, 2.621, 6.939], [8.072, 5.243, 6.939], [5.549, 7.864, 6.939], [3.027, 10.485, 6.939]]}}], "notes_on_the_results": {"notes": ["in the first cell, the contact's top atoms have rearranged, by up to 0.43 Å over the learned potential's relaxation and DFT's, while the slab's underside was held flat, so the barriers and the step in the vacuum level include any change that this makes in the contact", "in the second cell, the contact's top atoms have rearranged, by up to 0.48 Å over the learned potential's relaxation and DFT's, while the slab's underside was held flat, so the barriers and the step in the vacuum level include any change that this makes in the contact", "in the slab's own method the sheet's conduction edge lies at +0.05 eV from the Fermi level, so with 0.1 eV of smearing electrons enter that band and hold the Fermi level there; the electron barrier uses HSE06's edge with its spin–orbit shift, which lies at −0.79 eV from that one", "a negative electron barrier means that there is none, and its size is overstated, by up to 0.79 eV, since in the slab's own method, which has no spin–orbit coupling, that band begins to fill so much later", "a bond in the sheet has changed by over 10%, so the barriers only say where the free sheet's edges would lie"]}, "run_times": ["starting structure from the learned potential PET-MAD, 2 runs (97 to 110 atoms): 84 to 99 s each on 16 vCPUs (AMD EPYC, Intel Xeon).", "r²SCAN+rVV10 relaxation in our DFT code, 4 runs (97 to 110 atoms): 370 to 3,534 s each on 60 vCPUs (AMD EPYC).", "r²SCAN+rVV10 single point in our DFT code, 2 runs (97 to 110 atoms): 297 to 1,074 s each on 60 vCPUs (AMD EPYC, Intel Xeon).", "r²SCAN+rVV10 single points on the whole and its two parts in our DFT code, 2 runs (97 to 110 atoms): 231 to 302 s each on 60 vCPUs (AMD EPYC).", "HSE06 run on the free sheet of Bi₂Te₃ for its spin–orbit shifts, without the coupling, started from r²SCAN, in our DFT code (5 atoms): 61 s on 16 vCPUs (Intel Xeon).", "HSE06 run on the free sheet of Bi₂Te₃ for its spin–orbit shifts, with the coupling, started from r²SCAN, in our DFT code (5 atoms): 1,877 s on 16 vCPUs (Intel Xeon)."]}